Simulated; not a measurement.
{"formula": "CaGe2VO7", "space_group": "C2", "property": "refractive index and optical absorption", "method": {"name": "r²SCAN+U by independent particles, moved to HSE06's gap, without excitons, local fields, phonons or spin–orbit coupling", "program": "dft", "known_error": "We have no test on magnets, and in our tests on 54 other crystals with direct gaps over 1.2 eV, it missed the refractive index measured below the gap by 3% on average."}, "notes": ["The onsets share the error of HSE06's gap. In our tests on seven magnetic oxides of Ti or V, HSE06's gap was 0.9 to 2.2 eV wider than the measured one.", "Coordinates of k are in the reciprocal axes of the conventional cell.", "The remaining notes are on the crystal's structure and ground state.", "r²SCAN+U can choose the wrong magnetic order, or give one to a crystal that really has none.", "A U can give moments to a compound with one d electron that really has none, as it does the metal SrVO₃, and VO₂, whose ions really pair."], "caution": "Some of these results are doubtful; see the notes after them.", "values": {"refractive_index_at_long_wavelengths": 1.92, "electronic_permittivity": 3.7, "refractive_index_at_589_nm": 1.98, "refractive_index_at_589_nm_by_polarisation": {"at 40° from c": 1.94, "along b": 1.95, "at 31° from a": 2.03}, "birefringence_at_long_wavelengths": 0.075, "birefringence_at_589_nm": 0.09, "abbe_number": 21, "onset_of_direct_absorption_at_1_per_μm_eV": 3.26, "onset_above_band_gap_eV": 0.1, "onset_of_direct_absorption_at_10_per_μm_eV": 3.3, "direct_absorption_at_589_nm_per_μm": 0, "efficiency_of_an_ideal_solar_cell_0.5_μm_thick_by_direct_absorption_percent": 1.5}, "structure": {"cell": {"a": 6.785, "b": 8.43, "c": 4.732, "beta": 99.27}, "sites": [["Ca", "2a", 0, 0, 0], ["Ge", "4c", 0.2238, 0.274, 0.4265], ["V", "2a", 0, 0.5997, 0], ["O", "2b", 0, 0.1833, 0.5], ["O", "4c", 0.1105, 0.7839, 0.257], ["O", "4c", 0.177, 0.4488, 0.2334], ["O", "4c", 0.2104, 0.6221, 0.7995]], "relaxed_in": "r²SCAN+U (U = 1 eV on V)", "starting_structure": "a calculated one from the Alexandria database"}, "ground_state": {"method": "r²SCAN+U", "program": "dft", "energy_above_hull_meV_per_atom": 63, "magnetic_order": "ferromagnetic"}, "notes_on_the_results": {"notes": ["Every transition is moved up by 1.68 eV, which makes the least direct gap 3.26 eV, as in HSE06. The band gap in HSE06 is 3.16 eV, and without phonons nothing is absorbed between the two.", "The transition across r²SCAN+U's least direct gap, at a point near k = (0.73, 0.11, 0.05), is weak: its Kane energy 2|p|²/m is 0.01 eV, as a mean over polarisations. No transition at that point up to 3.0 eV higher has a mean Kane energy of 1 eV. But absorption is strong just above that gap, so the transition across the least direct gap doesn't describe the edge.", "Up to 10 eV, the mean ε₂, smoothed, has peaks of 1.1 at 3.4 eV, 2.8 at 5.5 eV, 2.9 at 6.6 eV and 3.5 at 7.4 eV.", "Sunlight (AM1.5G) offers 1.2 mA/cm² above the band gap of 3.16 eV, of which a film 500 nm thick on a mirror, with no reflection at its front, absorbs 0.6 by direct transitions. With only the radiative loss of a perfect absorber with that gap, a film's efficiency would be 1.5%. That is as uncertain as the absorption near the edge.", "The shift exceeds the gap that it corrects, so the strength of the absorption near the edge is uncertain. Where that absorption is strong, the index is uncertain too, even at long wavelengths. In a magnet one shift for all transitions is crude, and those within an ion's own shell, which colour many such crystals, are missing."]}, "run_times": {"this_property": ["HSE06 single point with band energies (11 atoms, 54 k-points, bands at 8 k-points, spin-polarised): 50 s on 16 vCPUs (AMD EPYC).", "r²SCAN+U single point with independent-particle optics, 2 runs (11 atoms, 384 k-points, spin-polarised): 52 s (1 k-point for the optics, 26 empty bands) and 4.3 min (41 empty bands) on 16 vCPUs (AMD EPYC).", "Together these used 96 vCPU-minutes."]}}